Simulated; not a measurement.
{"formula": "La5Cu5O13", "space_group": "P4/m", "property": "surface energy and work function", "of": {"face": "(1 1 0)", "termination": "half a plane of LaCuO, with O at 0.62 Å beneath it as cut"}, "method": {"name": "r²SCAN on a slab", "program": "dft", "known_error": "In our r²SCAN tests on four faces of Fe and Ni, work functions were 0.25 to 1.0 eV too low, and Fe's mean surface energy matched measurement; other magnets' are untested."}, "notes": ["The slab was started in the crystal's magnetic order, and no other was tried at the face.", "The surface stress is rough: in our test on one face of a metal, it went from 0.8 to 1.9 N/m with the mesh and the thickness.", "The moments are sizes, for each element's outermost atoms, however deep those lie. Each is within a sphere whose radius is about 0.4 of its atom's shortest bond, so a change in that bond at the face changes the value by that alone.", "The cut leaves half of one plane on each side, and a face that ends in a whole plane can have very different values.", "The cut breaks 30.1 La–O (2.61 to 2.87 Å) and 10.7 Cu–O (1.93 to 2.21 Å) bonds per nm², for the two new faces together.", "The slab is bare and stoichiometric. A learned potential (PET-OMat) chose its cut and starting positions, from which r²SCAN relaxed it, with its middle held. A reconstruction may have been missed, and no other thickness was tried.", "The remaining notes are on the crystal's structure and ground state.", "Without a U, r²SCAN can turn an insulating oxide or halide with moments into a metal.", "r²SCAN can give a metal moments that are too large, or that the real one lacks, and can choose the wrong order."], "caution": "Some of these results are doubtful; see the notes after them.", "structure": {"cell": {"a": 8.507, "c": 3.868}, "sites": [["La", "1a", 0, 0, 0], ["La", "4j", 0.2219, 0.3661, 0], ["Cu", "1d", 0.5, 0.5, 0.5], ["Cu", "4k", 0.0793, 0.6692, 0.5], ["O", "1c", 0.5, 0.5, 0], ["O", "4j", 0.0778, 0.6733, 0], ["O", "4k", 0.1055, 0.2085, 0.5], ["O", "4k", 0.2674, 0.5493, 0.5]], "relaxed_in": "r²SCAN", "starting_structure": "a calculated one from the Materials Project", "slab": {"atoms": 92, "thickness_A": 12.0, "surface_cell": {"a": 7.74, "b": 12.03, "gamma": 90.0}}}, "values": {"surface_energy_J_per_m2": 1.09, "work_function_eV": 4.21, "tensile_surface_stress_averaged_over_directions_N_per_m": 1.2, "outer_atoms_move_out_from_slab_middle_A": {"La": -0.51, "Cu": 0.2, "O": 0.78}, "moment_within_spheres_of_topmost_atoms_μB": {"Cu": 0.2}, "their_moment_within_spheres_in_the_crystal_μB": {"Cu": 0.63}}, "ground_state": {"method": "r²SCAN", "program": "dft", "energy_above_hull_meV_per_atom": 18, "magnetic_order": "antiferromagnetic"}, "notes_on_the_results": {"notes": ["Relaxing moves O atoms by up to 1.4 Å, so the values are of a face that has rearranged, and may no longer end as it was cut.", "Relaxed in a learned potential, the crystal itself gains a little by distorting, which may have lowered this surface energy by up to 0.05 J/m².", "The remaining notes are on the crystal's structure and ground state.", "The crystal's relaxation began in space group P2/m with 23 atoms in the primitive cell, and ended within 0.03 Å of the higher symmetry of space group P4/m."]}, "run_times": {"this_property": ["The learned potential PET-OMat, first guess at the structure, which DFT may not use (46 atoms): 8 s on 4 vCPUs (AMD EPYC).", "The learned potential PET-OMat, screening and relaxations of candidate slabs, 5 runs: from 8 s (at most 96 atoms) to 9.4 min (at most 141 atoms, 3 faces) on 16 vCPUs, summing to 19 min.", "r²SCAN relaxation in a fixed cell (138 atoms, 10 k-points, spin-polarised, cell with vacuum, 7 steps): 13 min on 32 vCPUs (Intel Xeon).", "r²SCAN relaxation in a fixed cell, 4 runs (92 atoms, spin-polarised, cell with vacuum): from 7.3 min (25 k-points, 7 steps) to 11 min (15 k-points, 7 steps) on 16 vCPUs (AMD EPYC), summing to 36 min.", "r²SCAN single point, 7 runs (spin-polarised): from 2.2 min (46 atoms, 385 k-points) to 16 min (92 atoms, 35 k-points, cell with vacuum) on 16 vCPUs (AMD EPYC), summing to 56 min.", "Together these used 37 vCPU-hours.", "These runs were for 4 cuts of its faces together."]}}